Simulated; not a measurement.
{"material": "amorphous Si₉₁La₉ oxide", "family": "silicate glasses and oxynitrides", "design": {"base": "Si", "second": "La", "second_percent": 9, "third": null, "third_percent": 0, "fourth": null, "fourth_percent": 0, "nitrogen": 0}, "nominal_atomic_percent": {"La": 3.05, "O": 66.16, "Si": 30.8}, "method": "One cell of this glass, which learned potentials quenched from the melt and DFT then relaxed. One cell's values scatter about the glass's. Springs kept the hot anions from pairing. So fast a quench leaves more disorder than a real glass has, and the composition may really crystallise or unmix. VASP then calculated the cells in r²SCAN+rVV10 at one k-point, without spin. A cell counts as relaxed if no force is over 0.15 eV/Å. A learned potential proposes how the ions follow a strain or a field, and directions in which it slides are pinned. That can leave one cell's modulus a fifth too high. The moduli are Voigt's averages, an upper bound. Neighbours are counted within 1.32 times the cation's usual distance to its three nearest anions, and their means are over the cations. The mean bond length averages each kind of bond's median. The formation energy is from the elements' crystals and molecules, whose runs had their own cutoff and k-meshes, with no correction. The electrons' responses are plain r²SCAN's. The spectrum is of independent electrons on a finer mesh, with the empty bands raised by HSE06's shift. Tauc's line is fitted where α is 30,000 to 200,000 per cm, and no gap is given where it ends well below the cells' lowest transitions. The index is at 633 nm, from ε∞ in a finite field, with that spectrum's dispersion.", "check_against_measurements": {"summary": "Against measurements on dense films and bulk glasses of oxides and oxynitrides, this method's mean error, and its root-mean-square error in a change, were: density 1% low and 5% (45 cases); Young's modulus 18% low and 21% (29 cases); index 1% high and 3% (34 cases); dielectric constant κ 3% low and 37% (76 cases); Tauc gap 13% low and 23% (31 cases, and 1 with no value). Over amorphous materials of all sorts, they were 1% high and 2% for 50 bond lengths, and 1% high and 13% for 53 coordination numbers. No formation energy or thermal conductivity was compared.", "properties": {"density": {"bar": "met", "least_change_taken_as_resolved": "12%"}, "Young's modulus": {"bar": "missed, with an error in a change of 21% (23% among films), against a bar of 11% and 64% for predicting no change", "least_change_taken_as_resolved": "26%"}, "refractive index": {"bar": "missed, with an error in a change of 4.1% among films, against a bar of 3.5% and 19% for predicting no change", "least_change_taken_as_resolved": "7%"}, "dielectric constant κ": {"bar": "missed, with an error in a change of 37% (45% among films), against a bar of 15% and 90% for predicting no change", "least_change_taken_as_resolved": "57%"}, "Tauc gap": {"bar": "missed, with an error in a change of 23%, against a bar of 9% and 39% for predicting no change", "least_change_taken_as_resolved": "26%"}, "mean bond length": {"bar": "missed, with an error in a change of 2.7% among films, against a bar of 2% and 22% for predicting no change", "least_change_taken_as_resolved": "4%"}, "mean coordination number": {"bar": "missed, with an error in a change of 13% (15% among films), against a bar of 10% and 69% for predicting no change", "least_change_taken_as_resolved": "17%"}}}, "atoms_in_the_cell": {"La": 2, "O": 65, "Si": 31}, "density_g_per_cm3": 2.4, "youngs_modulus_gpa": 65.536, "mean_coordination": 4.091, "mean_bond_length_angstrom": 1.689, "formation_energy_ev_per_atom": -2.991, "static_dielectric_constant": 4.339, "refractive_index": 1.479, "tauc_gap_ev": 7.102, "bulk_modulus_gpa": 38.202, "shear_modulus_gpa": 26.99, "electronic_dielectric_constant": 2.165, "hse06_gap_between_levels_at_gamma_ev": 6.095, "failures": [], "structure_from_the_learned_potential": {"cubic_cell_side_angstrom": 11.485, "positions_angstrom": {"La": [[4.032, 7.567, 3.664], [4.28, 3.486, 9.387]], "O": [[2.149, 0.332, 9.342], [3.198, 1.23, 1.081], [0.317, 8.231, 2.505], [6.952, 3.719, 2.253], [5.659, 1.586, 3.171], [2.093, 2.653, 10.703], [2.879, 4.507, 4.244], [5.888, 6.127, 6.785], [9.744, 11.21, 10.658], [3.279, 0.68, 3.963], [6.28, 3.225, 10.187], [3.542, 6.954, 5.762], [4.665, 8.237, 10.774], [1.898, 3.342, 1.968], [6.153, 8.526, 1.851], [10.385, 6.331, 3.884], [11.256, 0.93, 6.499], [2.521, 8.46, 1.131], [6.742, 9.803, 11.143], [1.036, 10.395, 7.493], [6.219, 5.133, 4.299], [8.306, 1.56, 2.902], [1.107, 10.879, 4.902], [0.376, 0.905, 11.333], [1.69, 10.588, 2.458], [7.741, 6.254, 2.18], [6.832, 1.597, 0.815], [4.955, 0.957, 10.673], [8.471, 10.414, 8.611], [7.721, 10.61, 2.001], [1.061, 7.441, 4.858], [3.755, 6.72, 8.377], [1.339, 7.561, 7.612], [3.818, 4.58, 6.887], [4.041, 3.726, 0.3], [6.084, 7.672, 4.608], [5.423, 6.03, 1.867], [5.911, 10.878, 7.871], [10.494, 7.104, 6.408], [0.391, 3.738, 4.246], [5.489, 0.478, 5.576], [3.205, 9.38, 8.371], [10.347, 10.007, 6.18], [9.098, 8.429, 4.535], [10.165, 0.017, 1.81], [4.998, 1.924, 7.924], [6.629, 8.576, 8.805], [0.875, 5.298, 6.369], [8.952, 10.985, 4.26], [3.436, 0.057, 7.058], [6.925, 7.198, 11.195], [1.915, 2.974, 6.187], [1.221, 5.786, 2.747], [10.756, 3.309, 6.796], [9.496, 1.36, 8.42], [3.281, 10.404, 11.155], [8.215, 6.173, 5.553], [5.108, 10.89, 1.418], [0.376, 2.148, 8.873], [2.183, 7.979, 10.138], [4.414, 2.708, 5.154], [3.362, 9.562, 4.195], [7.696, 9.607, 6.361], [7.502, 0.914, 9.946], [0.215, 9.847, 0.457]], "Si": [[0.339, 6.947, 3.469], [2.404, 10.792, 3.924], [1.175, 9.299, 1.647], [2.47, 10.807, 8.093], [2.849, 2.801, 0.733], [6.909, 2.122, 2.318], [1.588, 4.274, 3.251], [6.617, 7.061, 1.299], [8.839, 0.255, 9.426], [4.127, 0.141, 0.338], [6.618, 6.375, 5.342], [0.619, 6.886, 6.343], [8.97, 9.801, 5.36], [4.267, 6.175, 6.91], [6.455, 10.023, 1.247], [8.829, 0.041, 2.745], [0.527, 3.796, 5.887], [7.15, 9.86, 7.876], [5.006, 0.539, 7.146], [6.239, 8.453, 10.371], [10.802, 1.924, 7.669], [10.842, 11.232, 0.35], [3.183, 8.785, 11.144], [6.419, 1.755, 10.753], [1.207, 1.445, 10.06], [2.603, 7.881, 8.564], [3.271, 3.69, 5.625], [6.593, 5.174, 2.734], [0.199, 10.897, 6.214], [9.517, 6.985, 5.107], [4.701, 1.299, 4.429]]}}, "structure_relaxed_by_dft": {"cubic_cell_side_angstrom": 11.483, "positions_angstrom": {"La": [[4.042, 7.577, 3.673], [4.303, 3.526, 9.398]], "O": [[2.159, 0.33, 9.348], [3.2, 1.237, 1.079], [0.316, 8.246, 2.514], [6.935, 3.715, 2.26], [5.66, 1.566, 3.164], [2.099, 2.659, 10.701], [2.876, 4.511, 4.246], [5.89, 6.129, 6.795], [9.759, 11.205, 10.649], [3.269, 0.693, 3.966], [6.292, 3.219, 10.192], [3.542, 6.959, 5.766], [4.661, 8.236, 10.779], [1.894, 3.347, 1.969], [6.154, 8.522, 1.849], [10.384, 6.332, 3.877], [11.264, 0.931, 6.492], [2.526, 8.461, 1.147], [6.747, 9.798, 11.138], [1.037, 10.395, 7.494], [6.189, 5.138, 4.303], [8.31, 1.563, 2.9], [1.1, 10.868, 4.895], [0.395, 0.903, 11.341], [1.679, 10.61, 2.443], [7.732, 6.249, 2.192], [6.83, 1.59, 0.816], [4.959, 0.947, 10.665], [8.465, 10.391, 8.616], [7.723, 10.609, 2.0], [1.062, 7.439, 4.86], [3.755, 6.716, 8.384], [1.342, 7.558, 7.615], [3.817, 4.585, 6.881], [4.046, 3.737, 0.314], [6.102, 7.678, 4.614], [5.411, 6.027, 1.859], [5.913, 10.896, 7.88], [10.492, 7.094, 6.403], [0.388, 3.743, 4.249], [5.486, 0.48, 5.577], [3.208, 9.379, 8.371], [10.343, 10.0, 6.178], [9.09, 8.423, 4.535], [10.168, 0.011, 1.805], [4.979, 1.945, 7.914], [6.604, 8.574, 8.795], [0.889, 5.294, 6.378], [8.956, 10.981, 4.256], [3.434, 0.061, 7.053], [6.916, 7.187, 11.19], [1.921, 2.967, 6.183], [1.228, 5.796, 2.747], [10.758, 3.307, 6.8], [9.495, 1.334, 8.405], [3.27, 10.403, 11.157], [8.214, 6.154, 5.542], [5.106, 10.885, 1.414], [0.374, 2.131, 8.875], [2.181, 7.976, 10.142], [4.425, 2.717, 5.141], [3.345, 9.566, 4.164], [7.686, 9.613, 6.358], [7.507, 0.901, 9.948], [0.219, 9.835, 0.446]], "Si": [[0.341, 6.954, 3.468], [2.392, 10.805, 3.913], [1.176, 9.306, 1.648], [2.472, 10.809, 8.092], [2.849, 2.808, 0.735], [6.907, 2.118, 2.317], [1.585, 4.281, 3.251], [6.615, 7.056, 1.298], [8.84, 0.24, 9.422], [4.124, 0.142, 0.336], [6.617, 6.37, 5.345], [0.621, 6.882, 6.346], [8.963, 9.798, 5.359], [4.267, 6.178, 6.912], [6.457, 10.022, 1.246], [8.834, 0.041, 2.743], [0.53, 3.794, 5.89], [7.138, 9.859, 7.874], [5.003, 0.55, 7.148], [6.234, 8.45, 10.366], [10.8, 1.918, 7.666], [10.852, 11.228, 0.347], [3.179, 8.783, 11.151], [6.423, 1.742, 10.749], [1.219, 1.446, 10.063], [2.603, 7.883, 8.567], [3.277, 3.687, 5.622], [6.576, 5.171, 2.739], [0.197, 10.89, 6.212], [9.512, 6.977, 5.103], [4.701, 1.299, 4.425]]}}, "run_times": ["melt and quench on the learned potential PET-MAD-S 1.6 (with VASP's single points, to correct its pressure), 5 runs (98 to 103 atoms): 4,999 to 7,957 s each on 4 vCPUs (AMD EPYC, Intel Xeon).", "r²SCAN+rVV10 relaxation in VASP, 6 runs (98 to 103 atoms): 268 to 1,241 s each on 16 vCPUs (AMD EPYC, Intel Xeon).", "r²SCAN response to a field in VASP, 4 runs (98 to 103 atoms): 1,172 to 2,334 s each on 16 vCPUs (AMD EPYC, Intel Xeon).", "r²SCAN+rVV10 force constants in VASP, 4 runs (98 to 103 atoms): 522 to 762 s each on 16 vCPUs (AMD EPYC, Intel Xeon).", "r²SCAN+rVV10 elastic constants in VASP, 6 runs (98 to 103 atoms): 852 to 1,592 s each on 16 vCPUs (AMD EPYC, Intel Xeon).", "HSE06 levels in VASP, 4 runs (98 to 103 atoms): 157 to 249 s each on 16 vCPUs (AMD EPYC, Intel Xeon).", "r²SCAN optical spectrum in VASP, 4 runs (98 to 103 atoms): 382 to 855 s each on 16 vCPUs (AMD EPYC, Intel Xeon).", "melt and quench on the learned potential PET-MAD-S 1.6 (98 atoms): 2,945 s on 4 vCPUs (Intel Xeon)."]}